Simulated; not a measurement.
{"formula": "La6Bi2Sb3Se", "space_group": "C2/m", "property": "relaxed structure and formation energy", "method": {"name": "r²SCAN+rVV10", "program": "dft"}, "notes": ["A learned potential took the relaxation's first steps, and DFT finished it. No distortion of lower symmetry was looked for, except any that an order of spins or orbitals brings, so the crystal may be unstable against one.", "The values with spin–orbit coupling rest on a further run, with no atom moved. All the others leave it out.", "The hull is built from a list of measured and predicted phases of these elements, in the same method. Most of those were relaxed by a learned potential and then loosely by DFT, which in a few left the potential's cell as it was.", "Without spin–orbit coupling, which lowers free atoms of Tl, Pb, Bi and Po, the cohesive energy is too high.", "The states at the Fermi level are averaged over about 0.1 eV.", "A label such as La1 counts that element's sites, in the structure's order.", "Our list of phases has no other structure of this formula, so none was compared."], "structure": {"cell": {"a": 19.998, "b": 4.59, "c": 9.192, "beta": 103.29}, "sites": [["La", "4i", 0.164, 0, 0.5786], ["La", "4i", 0.1656, 0, 0.086], ["La", "4i", 0.4981, 0, 0.7454], ["Bi", "4i", 0.3348, 0, 0.1688], ["Sb", "2a", 0, 0, 0], ["Sb", "4i", 0.3327, 0, 0.6651], ["Se", "2c", 0, 0, 0.5]], "relaxed_in": "r²SCAN+rVV10", "before_relaxation": {"source": "a calculated one from the Alexandria database", "space_group": "C2/m", "cell": {"a": 20.051, "b": 4.608, "c": 9.217, "beta": 103.22}, "sites": [["La", "4i", 0.1636, 0, 0.5777], ["La", "4i", 0.1654, 0, 0.0864], ["La", "4i", 0.4978, 0, 0.7451], ["Bi", "4i", 0.3348, 0, 0.1688], ["Sb", "2a", 0, 0, 0], ["Sb", "4i", 0.3323, 0, 0.6651], ["Se", "2c", 0, 0, 0.5]]}}, "values": {"formation_energy_eV_per_atom": -1.575, "energy_above_hull_meV_per_atom": 8, "cohesive_energy_eV_per_atom": 5.04, "band_gap_eV": 0.0, "states_at_fermi_level_per_eV_per_atom": 0.23, "unenhanced_sommerfeld_coefficient_mJ_per_K2_per_mol_of_atoms": 0.54, "density_g_per_cm3": 6.86, "volume_Å3_per_atom": 34.21, "magnetic_order": "none", "formation_energy_with_spin_orbit_eV_per_atom": -1.573, "band_gap_with_spin_orbit_eV": 0.0, "states_at_fermi_level_with_spin_orbit_per_eV_per_atom": 0.24, "dimensions_of_bonding": 3, "is_polar": false, "nearest_neighbours_Å": {"La–Se": 3.19, "La–Sb": 3.22, "La–Bi": 3.25}, "neighbours": {"La1": "1 Se at 3.19 Å, 3 Sb (2 at 3.22 and 1 at 3.28 Å) and 2 Bi at 3.26 Å", "La2": "3 Sb (1 at 3.22 and 2 at 3.24 Å) and 3 Bi (2 at 3.28 and 1 at 3.29 Å)", "La3": "3 Sb (1 at 3.22 and 2 at 3.27 Å), 2 Se at 3.22 Å and 1 Bi at 3.25 Å", "Bi": "6 La at 3.25 to 3.29 Å [octahedron]", "Sb1 and Sb2": "6 La at 3.22 to 3.28 Å [octahedron]", "Se": "6 La (2 at 3.19 and 4 at 3.22 Å) [SeLa₆ octahedron]"}, "lowest_mixture_of_other_formulas": [{"formula": "LaBi", "space_group": "Fm-3m", "share_of_atoms": 0.333, "formation_energy_eV_per_atom": -1.305, "structure_is_from": "the Materials Project"}, {"formula": "La3Sb2Se", "space_group": "Fddd", "share_of_atoms": 0.333, "formation_energy_eV_per_atom": -1.783, "structure_is_from": "Alexandria"}, {"formula": "La6Sb5Se", "space_group": "C2/m", "share_of_atoms": 0.333, "formation_energy_eV_per_atom": -1.66, "structure_is_from": "Alexandria"}], "energy_above_that_mixture_meV_per_atom": 8}, "notes_on_the_results": {"notes": ["The formation energy is relative to double hcp La, rhombohedral Bi, rhombohedral Sb and trigonal Se.", "No lower state came from starting with parallel spins."], "on_the_method": {"known_error": "On compounds with a large volume per atom in our tests, it missed measured formation enthalpies by 0.06 eV per atom and volumes by 1.7% on average. Its competing phases and elements may have used any of our builds. Put on one zero, their energies agreed within 0.13 meV per atom in nine of ten, but about one magnetic run in fifty ended in another state."}}, "run_times": {"relaxation_and_ground_state": ["The learned potential PET-MAD, first guess at the structure, which DFT may not use (12 atoms): 16 s on 4 vCPUs (Intel Xeon).", "r²SCAN+rVV10 single point (12 atoms, 25 k-points, spin-polarised): 22 s on 4 vCPUs (AMD EPYC).", "r²SCAN+rVV10 single point, 4 runs (12 atoms): from 8 s (96 k-points, spin-polarised, light settings) to 21 s (240 k-points) on 16 vCPUs, summing to 58 s.", "r²SCAN+rVV10 relaxation (12 atoms, 96 k-points, 4 steps): 17 s on 16 vCPUs (AMD EPYC).", "r²SCAN+rVV10 single point with band energies (12 atoms, 135 k-points, bands at 178 k-points): 24 s on 16 vCPUs (AMD EPYC).", "r²SCAN+rVV10 single point with density of states (12 atoms, 80 k-points, 640-point k-mesh for the density of states): 31 s on 16 vCPUs (AMD EPYC).", "r²SCAN+rVV10+SOC single point with density of states (12 atoms, 80 k-points, 640-point k-mesh for the density of states): 2.2 min on 16 vCPUs (AMD EPYC).", "Together these used 72 vCPU-minutes."]}}